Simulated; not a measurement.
{"formula": "Sr2YNi2AlO7", "space_group": "Ima2", "property": "infrared spectrum", "method": {"name": "r²SCAN+U (U = 2.4 eV on Ni), from the harmonic vibrations at Γ and the Born charges, with those charges from Berry phases, and with the electronic permittivity in HSE06", "program": "dft", "known_error": "In our tests of r²SCAN on 200 measured infrared and Raman lines of 41 crystals, half of the frequencies were within 1.6% and nine in ten within 7%, soft ones worst, but no intensity was compared with a measurement; none of those tests was on a magnet."}, "notes": ["In our tests HSE06's electronic permittivity was 5% below the measured one in MnO, and 7 to 25% below PBEsol+U's in four oxides.", "By symmetry, the optical modes are 18A2, seen in Raman spectra alone; and 19A1 + 18B1 + 20B2, seen in both Raman and infrared spectra.", "Only a few kinds of bond are examined in naming a mode's motion, so it may also stretch others.", "The lines are at their harmonic, transverse frequencies. Stability away from Γ wasn't calculated. Intensities are areas, averaged over directions and for a mole of the formula as it's written. A relative one has the largest as 100, and is null where symmetry forbids the line. Brackets give the direction of the field that is absorbed. Only the main shares of the kinetic energy are given.", "The remaining notes are on the crystal's structure and ground state.", "In our tests on oxides of divalent Mn or Ni, the gap in r²SCAN with a U was mostly too narrow, by up to 1.8 eV.", "r²SCAN+U can choose the wrong magnetic order, or give one to a crystal that really has none."], "caution": "Some of these results are doubtful; see the notes after them.", "structure": {"cell": {"a": 21.712, "b": 5.614, "c": 5.481}, "sites": [["Sr", "8c", 0.1515, 0.0161, 0], ["Y", "4a", 0, 0, -0.005], ["Ni", "8c", 0.0836, 0.4993, 0.0022], ["Al", "4b", 0.25, 0.5757, 0.9719], ["O", "4b", 0.25, 0.6656, 0.6601], ["O", "8c", 0.0636, 0.2316, 0.2348], ["O", "8c", 0.0703, 0.7309, 0.2721], ["O", "8c", 0.1785, 0.0578, 0.5218]], "relaxed_in": "r²SCAN+U (U = 2.4 eV on Ni)", "starting_structure": "a calculated one from the Materials Project"}, "values": {"infrared_active_lines": 57, "strongest_line_cm-1": 336, "its_intensity_km_per_mol": 958, "total_intensity_km_per_mol": 8299, "highest_polar_longitudinal_frequency_cm-1": 889, "lines": [{"frequency_cm-1": 60, "symmetry": "B1 (∥ a)", "relative_intensity": 0, "raman_active": true, "kinetic_energy": "Sr 60%, Ni 19%, O 16%"}, {"frequency_cm-1": 74, "symmetry": "B2 (∥ b)", "relative_intensity": 2, "raman_active": true, "kinetic_energy": "Y 52%, Sr 31%"}, {"frequency_cm-1": 77, "symmetry": "A2", "relative_intensity": null, "raman_active": true, "kinetic_energy": "Sr 52%, Ni 24%, O 18%"}, {"frequency_cm-1": 80, "symmetry": "A1 (∥ c)", "relative_intensity": 1, "raman_active": true, "kinetic_energy": "Y 37%, Sr 27%, O 25%"}, {"frequency_cm-1": 113, "symmetry": "A1 (∥ c)", "relative_intensity": 12, "raman_active": true, "kinetic_energy": "Sr 50%, O 33%"}, {"frequency_cm-1": 115, "symmetry": "B2 (∥ b)", "relative_intensity": 0, "raman_active": true, "kinetic_energy": "Sr 54%, Y 36%"}, {"frequency_cm-1": 116, "symmetry": "A1 (∥ c)", "relative_intensity": 0, "raman_active": true, "kinetic_energy": "O 55%, Sr 35%"}, {"frequency_cm-1": 117, "symmetry": "A2", "relative_intensity": null, "raman_active": true, "kinetic_energy": "Sr 83%"}, {"frequency_cm-1": 119, "symmetry": "B1 (∥ a)", "relative_intensity": 0, "raman_active": true, "kinetic_energy": "Sr 33%, Y 31%, O 27%"}, {"frequency_cm-1": 123, "symmetry": "B2 (∥ b)", "relative_intensity": 2, "raman_active": true, "kinetic_energy": "Sr 82%"}, {"frequency_cm-1": 131, "symmetry": "A2", "relative_intensity": null, "raman_active": true, "kinetic_energy": "Sr 73%, O 19%"}, {"frequency_cm-1": 135, "symmetry": "A1 (∥ c)", "relative_intensity": 16, "raman_active": true, "kinetic_energy": "O 54%, Sr 25%"}, {"frequency_cm-1": 143, "symmetry": "A2", "relative_intensity": null, "raman_active": true, "kinetic_energy": "Y 47%, Sr 33%"}, {"frequency_cm-1": 148, "symmetry": "B1 (∥ a)", "relative_intensity": 2, "raman_active": true, "kinetic_energy": "Sr 34%, O 24%, Y 22%"}, {"frequency_cm-1": 154, "symmetry": "B1 (∥ a)", "relative_intensity": 0, "raman_active": true, "kinetic_energy": "Sr 67%, O 19%"}, {"frequency_cm-1": 162, "symmetry": "A2", "relative_intensity": null, "raman_active": true, "kinetic_energy": "Ni 59%, O 23%"}, {"frequency_cm-1": 165, "symmetry": "B1 (∥ a)", "relative_intensity": 0, "raman_active": true, "kinetic_energy": "Ni 42%, Y 23%, O 21%"}, {"frequency_cm-1": 166, "symmetry": "B2 (∥ b)", "relative_intensity": 16, "raman_active": true, "kinetic_energy": "Ni 43%, O 28%, Sr 16%"}, {"frequency_cm-1": 171, "symmetry": "B1 (∥ a)", "relative_intensity": 15, "raman_active": true, "kinetic_energy": "Ni 34%, O 26%, Sr 22%"}, {"frequency_cm-1": 173, "symmetry": "A1 (∥ c)", "relative_intensity": 0, "raman_active": true, "kinetic_energy": "Ni 79%, O 15%"}, {"frequency_cm-1": 175, "symmetry": "A2", "relative_intensity": null, "raman_active": true, "kinetic_energy": "Ni 45%, Sr 29%"}, {"frequency_cm-1": 182, "symmetry": "A1 (∥ c)", "relative_intensity": 34, "raman_active": true, "kinetic_energy": "Ni 36%, O 27%, Y 19%"}, {"frequency_cm-1": 184, "symmetry": "B2 (∥ b)", "relative_intensity": 4, "raman_active": true, "kinetic_energy": "Ni 83%"}, {"frequency_cm-1": 190, "symmetry": "A1 (∥ c)", "relative_intensity": 0, "raman_active": true, "kinetic_energy": "Sr 47%, O 39%"}, {"frequency_cm-1": 194, "symmetry": "B2 (∥ b)", "relative_intensity": 8, "raman_active": true, "kinetic_energy": "Y 41%, Sr 33%, O 16%"}, {"frequency_cm-1": 204, "symmetry": "A2", "relative_intensity": null, "raman_active": true, "kinetic_energy": "O 85%"}, {"frequency_cm-1": 209, "symmetry": "B2 (∥ b)", "relative_intensity": 9, "raman_active": true, "kinetic_energy": "O 59%"}, {"frequency_cm-1": 214, "symmetry": "B2 (∥ b)", "relative_intensity": 21, "raman_active": true, "kinetic_energy": "O 43%, Sr 33%"}, {"frequency_cm-1": 220, "symmetry": "A2", "relative_intensity": null, "raman_active": true, "kinetic_energy": "O 73%"}, {"frequency_cm-1": 225, "symmetry": "B1 (∥ a)", "relative_intensity": 4, "raman_active": true, "kinetic_energy": "O 76%"}, {"frequency_cm-1": 228, "symmetry": "A1 (∥ c)", "relative_intensity": 0, "raman_active": true, "kinetic_energy": "Sr 48%, O 45%"}, {"frequency_cm-1": 239, "symmetry": "B1 (∥ a)", "relative_intensity": 2, "raman_active": true, "kinetic_energy": "O 54%, Y 28%"}, {"frequency_cm-1": 250, "symmetry": "A1 (∥ c)", "relative_intensity": 2, "raman_active": true, "kinetic_energy": "O 78%"}, {"frequency_cm-1": 254, "symmetry": "B1 (∥ a)", "relative_intensity": 21, "raman_active": true, "kinetic_energy": "O 70%"}, {"frequency_cm-1": 264, "symmetry": "B2 (∥ b)", "relative_intensity": 1, "raman_active": true, "kinetic_energy": "O 85%"}, {"frequency_cm-1": 277, "symmetry": "A2", "relative_intensity": null, "raman_active": true, "kinetic_energy": "O 71%, Ni 21%"}, {"frequency_cm-1": 288, "symmetry": "B1 (∥ a)", "relative_intensity": 46, "raman_active": true, "kinetic_energy": "O 47%, Ni 39%"}, {"frequency_cm-1": 292, "symmetry": "A1 (∥ c)", "relative_intensity": 4, "raman_active": true, "kinetic_energy": "Ni 83%"}, {"frequency_cm-1": 296, "symmetry": "B2 (∥ b)", "relative_intensity": 0, "raman_active": true, "kinetic_energy": "Ni 90%"}, {"frequency_cm-1": 298, "symmetry": "A2", "relative_intensity": null, "raman_active": true, "kinetic_energy": "O 48%, Ni 43%"}, {"frequency_cm-1": 314, "symmetry": "B1 (∥ a)", "relative_intensity": 13, "raman_active": true, "kinetic_energy": "O 70%, Ni 26%"}, {"frequency_cm-1": 323, "symmetry": "A1 (∥ c)", "relative_intensity": 0, "raman_active": true, "kinetic_energy": "O 66%, Al 24%"}, {"frequency_cm-1": 334, "symmetry": "B2 (∥ b)", "relative_intensity": 36, "raman_active": true, "kinetic_energy": "O 87%"}, {"frequency_cm-1": 336, "symmetry": "A1 (∥ c)", "relative_intensity": 100, "raman_active": true, "kinetic_energy": "O 78%, Ni 17%"}, {"frequency_cm-1": 349, "symmetry": "A2", "relative_intensity": null, "raman_active": true, "kinetic_energy": "O 55%, Ni 36%"}, {"frequency_cm-1": 350, "symmetry": "B1 (∥ a)", "relative_intensity": 2, "raman_active": true, "kinetic_energy": "O 52%, Ni 35%"}, {"frequency_cm-1": 351, "symmetry": "B2 (∥ b)", "relative_intensity": 77, "raman_active": true, "kinetic_energy": "O 85%"}, {"frequency_cm-1": 356, "symmetry": "B2 (∥ b)", "relative_intensity": 16, "raman_active": true, "kinetic_energy": "O 89%"}, {"frequency_cm-1": 359, "symmetry": "B1 (∥ a)", "relative_intensity": 10, "raman_active": true, "kinetic_energy": "O 80%"}, {"frequency_cm-1": 366, "symmetry": "A2", "relative_intensity": null, "raman_active": true, "kinetic_energy": "O 75%, Ni 16%"}, {"frequency_cm-1": 379, "symmetry": "A2", "relative_intensity": null, "raman_active": true, "kinetic_energy": "O 59%, Al 37%"}, {"frequency_cm-1": 397, "symmetry": "A2", "relative_intensity": null, "raman_active": true, "kinetic_energy": "O 98%"}, {"frequency_cm-1": 397, "symmetry": "A1 (∥ c)", "relative_intensity": 0, "raman_active": true, "kinetic_energy": "O 100%"}, {"frequency_cm-1": 402, "symmetry": "B1 (∥ a)", "relative_intensity": 59, "raman_active": true, "kinetic_energy": "O 66%, Y 17%"}, {"frequency_cm-1": 410, "symmetry": "B1 (∥ a)", "relative_intensity": 0, "raman_active": true, "kinetic_energy": "O 100%"}, {"frequency_cm-1": 416, "symmetry": "A1 (∥ c)", "relative_intensity": 19, "raman_active": true, "kinetic_energy": "O 73%, Al 26%"}, {"frequency_cm-1": 431, "symmetry": "B2 (∥ b)", "relative_intensity": 10, "raman_active": true, "kinetic_energy": "O 92%"}, {"frequency_cm-1": 446, "symmetry": "B2 (∥ b)", "relative_intensity": 1, "raman_active": true, "kinetic_energy": "O 75%, Al 24%"}, {"frequency_cm-1": 469, "symmetry": "A1 (∥ c)", "relative_intensity": 0, "raman_active": true, "kinetic_energy": "O 92%"}, {"frequency_cm-1": 492, "symmetry": "A1 (∥ c)", "relative_intensity": 4, "raman_active": true, "kinetic_energy": "Al 59%, O 38%"}, {"frequency_cm-1": 503, "symmetry": "B1 (∥ a)", "relative_intensity": 0, "raman_active": true, "kinetic_energy": "O 88%"}, {"frequency_cm-1": 512, "symmetry": "A2", "relative_intensity": null, "raman_active": true, "kinetic_energy": "O 99%"}, {"frequency_cm-1": 525, "symmetry": "B1 (∥ a)", "relative_intensity": 0, "raman_active": true, "kinetic_energy": "O 89%"}, {"frequency_cm-1": 533, "symmetry": "A1 (∥ c)", "relative_intensity": 62, "raman_active": true, "kinetic_energy": "O 89%"}, {"frequency_cm-1": 541, "symmetry": "A2", "relative_intensity": null, "raman_active": true, "kinetic_energy": "O 92%"}, {"frequency_cm-1": 546, "symmetry": "B2 (∥ b)", "relative_intensity": 56, "raman_active": true, "kinetic_energy": "O 92%"}, {"frequency_cm-1": 579, "symmetry": "B2 (∥ b)", "relative_intensity": 8, "raman_active": true, "kinetic_energy": "Al 80%, O 20%", "motion": "stretches Al–O"}, {"frequency_cm-1": 628, "symmetry": "B2 (∥ b)", "relative_intensity": 0, "raman_active": true, "kinetic_energy": "O 98%"}, {"frequency_cm-1": 643, "symmetry": "A2", "relative_intensity": null, "raman_active": true, "kinetic_energy": "O 98%"}, {"frequency_cm-1": 712, "symmetry": "B2 (∥ b)", "relative_intensity": 25, "raman_active": true, "kinetic_energy": "O 83%, Al 17%", "motion": "stretches Al–O"}, {"frequency_cm-1": 764, "symmetry": "A1 (∥ c)", "relative_intensity": 0, "raman_active": true, "kinetic_energy": "O 81%, Al 18%", "motion": "stretches Al–O"}, {"frequency_cm-1": 780, "symmetry": "A1 (∥ c)", "relative_intensity": 39, "raman_active": true, "kinetic_energy": "O 77%, Al 23%", "motion": "stretches Al–O"}, {"frequency_cm-1": 797, "symmetry": "A2", "relative_intensity": null, "raman_active": true, "kinetic_energy": "O 58%, Al 42%", "motion": "stretches Al–O"}, {"frequency_cm-1": 815, "symmetry": "B2 (∥ b)", "relative_intensity": 12, "raman_active": true, "kinetic_energy": "O 90%", "motion": "stretches Al–O"}, {"frequency_cm-1": 833, "symmetry": "B1 (∥ a)", "relative_intensity": 94, "raman_active": true, "kinetic_energy": "O 56%, Al 44%", "motion": "stretches Al–O"}]}, "ground_state": {"method": "r²SCAN+U", "program": "dft", "energy_above_hull_meV_per_atom": 54, "magnetic_order": "antiferromagnetic"}, "notes_on_the_results": {"notes": ["The second strongest line, at 833 cm⁻¹, is 94% as strong as the strongest, so a small error could make them change places.", "The Born charges, as means over directions and each element's atoms, are 2.52 for Sr, 3.73 for Y, 1.92 for Ni, 2.62 for Al and −2.17 for O. A line's dipole needn't follow from the mean Born charges, since their principal values run from 1.21 to 2.33 for Ni, from 2.18 to 3.24 for Al and from −2.73 to −1.59 for O."]}, "run_times": {"this_property": ["r²SCAN+U finite-difference Γ-point phonons with their ground state (52 atoms, 24 k-points, spin-polarised): 83 min on 16 vCPUs (Intel Xeon).", "r²SCAN+U single point with Berry-phase polarisation, 42 runs (52 atoms, 60 k-points, spin-polarised): 2.6 to 8.3 min each on 16 vCPUs (Intel Xeon), summing to 3.0 h.", "HSE06 single point (52 atoms, 12 k-points, spin-polarised): 5.8 min on 16 vCPUs (Intel Xeon).", "HSE06 DFPT permittivity and Born charges with their ground state (52 atoms, 12 k-points, further k-points of its own for the field's response, spin-polarised): 95 min on 32 vCPUs (Intel Xeon).", "Together these used 123 vCPU-hours."]}}